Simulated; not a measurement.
{"formula": "Mg2Ag3Zn4", "space_group": "C2/m", "property": "plasma frequency and Fermi velocity", "method": {"name": "r²SCAN", "program": "The DFT code and BoltzTraP2 26.3.1", "known_error": "In our tests on 28 metals, its plasma frequencies missed the measured ones by 13% in the median and were mostly too high, most of all in the magnets Fe and FeSn, at 1.7 and 2.6 times the measured."}, "notes": ["BoltzTraP2 interpolated the bands from 2881 irreducible k-points. The sums over the Fermi surface are at 300 K, without spin–orbit coupling. The plasma frequency is Drude's, unscreened. All electrons are taken to have one mean free path λ, which isn't calculated. Correlations that make electrons heavier are left out."], "structure": {"cell": {"a": 9.033, "b": 4.107, "c": 8.408, "beta": 111.53}, "sites": [["Mg", "4i", 0.3378, 0, 0.7775], ["Ag", "2a", 0, 0, 0], ["Ag", "4i", 0.3318, 0, 0.4346], ["Zn", "4i", 0.0016, 0, 0.3397], ["Zn", "4i", 0.3285, 0, 0.1101]], "relaxed_in": "r²SCAN", "starting_structure": "a calculated one from the Alexandria database"}, "values": {"plasma_frequency_eV": 7.37, "rms_fermi_velocity_1e5_m_per_s": 11.6, "resistivity_times_mean_free_path_1e-16_ohm_m2": 11.1, "lowest_plasma_frequency_eV": 6.48, "highest_plasma_frequency_eV": 7.97, "resistivity_times_mean_free_path_along_best_axis_1e-16_ohm_m2": 9.81, "resistivity_times_mean_free_path_along_worst_axis_1e-16_ohm_m2": 13.4}, "ground_state": {"method": "r²SCAN", "program": "dft", "energy_above_hull_meV_per_atom": 56, "magnetic_order": "none"}, "notes_on_the_results": {"notes": ["The plasma frequency is 7.97 eV normal to the ab plane, 7.57 along b and 6.48 along a, with a root mean square of 7.37. On their own k-mesh, these sums have 0.25 states per eV and atom at the Fermi level.", "The resistivity times λ is 9.81 × 10⁻¹⁶ Ω m² at 5° from the normal to the ab plane, 10.7 along b and 13.4 at 5° from a, with a harmonic mean of 11.1."]}, "run_times": {"this_property": ["r²SCAN single point with band energies, 9 runs (9 atoms, 320 k-points): from 8 s (bands at 148 k-points) to 24 s (bands at 960 k-points) on 16 vCPUs (AMD EPYC), summing to 2.7 min.", "BoltzTraP2, band interpolation and Boltzmann transport, 4 runs (9 atoms, 6 bands): from 12 s (404 irreducible k-points) to 57 s (2,881 irreducible k-points) on 4 vCPUs (AMD EPYC), summing to 98 s.", "Together these used 50 vCPU-minutes."]}}